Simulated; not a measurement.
{"formula": "AgMg2GaS4", "space_group": "I-42m", "property": "self-trapping of a carrier as a small polaron", "of": {"carrier": "electron"}, "method": {"name": "r²SCAN supercell at one k-point, searched from several distortions in PBEsol, with the carrier's self-interaction avoided by taking its energy from an orbital of the distorted, neutral cell and its forces from a run with a twentieth of it, and corrected for the cell's size", "program": "VASP 6.6.1, with our DFT code for the permittivities, and pydefect 0.10.1 for the correction", "known_error": "In 34 cases in oxides and halides, of which only three were free holes, it agreed with measurement on whether a carrier traps itself."}, "notes": ["The supercell has 48 atoms, and its images lie 10.5 Å apart. In that cell, at one mean-value k-point, away from Γ, VASP relaxed one starting distortion with PBEsol, and then with r²SCAN the lowest that stayed localised. In r²SCAN, at that k-point, the undistorted cell's lowest empty orbital is 53% on S, 24% on Ga and 19% on Ag, counting only what lies within spheres about the atoms, which would miss much of it if it is s-like. The electron's level is the energy of the lowest empty orbital of the distorted, neutral cell.", "A starting distortion around a single atom was calculated for Ga, and for no other element.", "The remaining notes are on the crystal's structure and ground state.", "r²SCAN puts Cu's and Ag's filled d levels too high, so such a compound's gap is typically 0.6 to 1.1 eV too narrow, and can close."], "structure": {"cell": {"a": 5.737, "c": 10.749}, "sites": [["Ag", "2a", 0, 0, 0], ["Mg", "4d", 0, 0.5, 0.25], ["Ga", "2b", 0, 0, 0.5], ["S", "8i", 0.2285, 0.2285, 0.3763]], "relaxed_in": "r²SCAN", "starting_structure": "a calculated one from the Alexandria database"}, "values": {"trapping_energy_eV": 0.0}, "ground_state": {"method": "r²SCAN", "program": "our DFT code", "energy_above_hull_meV_per_atom": 12, "magnetic_order": "none"}, "notes_on_the_results": {"notes": ["A localised electron is only metastable, and costs 0.49 eV more than a free one at the conduction-band bottom. So the trapping energy is given as 0. Its level lies 0.22 eV below that edge, and the distortion costs 0.71 eV.", "41% of its orbital is on one Ga, with 43% in all on four S nearby. The Ga's 4 bonds to S, of 2.29 Å, lengthen by 0.16 Å.", "These energies already include pydefect's correction for the cell's small size, mostly for the ions' polarisation beyond it. It lowers the electron's energy by 0.12 eV and deepens its level by 0.26 eV, but those parts depend on the supercell, and only the totals belong to the crystal. The correction uses a high-frequency permittivity of 4.6 to 4.9 by axis, and a static permittivity of 7.3."]}, "run_times": {"this_property": ["Our DFT code, r²SCAN single point (8 atoms, 75 k-points): 8 s on 4 vCPUs (Intel Xeon Platinum 8488C).", "Our DFT code, r²SCAN DFPT Γ-point phonons, permittivity and Born charges with their ground state (8 atoms, 5×5×5 k-mesh, further k-points of its own for the field's response): 43 s on 4 vCPUs (AMD EPYC 9R45).", "pydefect, finite-size charge corrections, 2 runs: 2 to 4 s each on 4 vCPUs (Intel Xeon)."]}}